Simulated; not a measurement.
{"formula": "SiO2", "space_group": "P3_221", "property": "a dopant's or impurity's charge states, levels and formation energy", "of": {"defect": "interstitial Ar"}, "series": ["Guests between the atoms in SiO2 (P3_221)", "Ar between the atoms in different crystals"], "results": {"r²SCAN": {"method": {"name": "r²SCAN supercell at one k-point, searched from several starting structures in PBEsol, corrected for its size, and set against HSE06's band edges, with the energies of the states that are stable or nearly so from a larger supercell of 162 atoms", "program": "VASP 6.6.1 for the supercells and the alignment of the band edges, and our DFT code for the host's permittivities, gap in HSE06 and competing phases, with our own scripts for the search, the relaxations and the size correction", "known_error": "As it's run here, against 10 measured levels of interstitials (all in Si or Ge), this method was 0.08 eV off on average, or 7% of the gap (18% at worst), where guessing mid-gap is 27% off. Any that it didn't find in the gap (2) count as at its edge. That passed our mark. The tests of the method as it's run here weren't blind: the calculation, and our rules for which values count, were refined after results on those cases had been seen, though nothing was fitted to them. Formation energies were checked only for 8 interstitial 3d metals in Si, and were 0.43 eV (16%) from measured ones on average, and mostly too low.", "formation_energies": "They are VASP's, all lowered by 0.06 eV, which is our DFT code's difference from it on single points at a charge of 0, each with its own elements. That is because VASP's PAW files here are lighter."}, "values": {"host_band_gap_in_HSE06_eV": 7.79, "stable_charges": [0], "transition_levels": [], "formation_energy_with_fermi_level_at_valence_band_top_eV": {"0": 3.08}, "formation_energy_with_fermi_level_in_mid_gap_eV": 3.08, "growth_for_these_energies": {"favours_the_defect": "most", "chemical_potentials_from_elements_at_0_K_eV": {"Ar": 0.0}, "in_equilibrium_with": ["elemental Ar"]}}, "bader_charges": {"method": "Bader's partition of r²SCAN's density in our DFT code, on VASP's structures and spins, in units of e. They are usually much smaller than formal charges.", "by_the_cell's_charge": {"0": {"guest": -0.02, "nearest_neighbours": [{"element": "Si", "count": 4, "mean_charge": 3.37, "in_the_perfect_crystal": 3.37}, {"element": "O", "count": 8, "mean_charge": -1.68, "in_the_perfect_crystal": -1.68}]}}}, "second_code": {"method": "Our DFT code repeated the stable states in r²SCAN as single points on VASP's structures and spins, with its own PAW files and its own energies of the elements. It then searched each for a lower electronic state, with the spin free and the atoms held. The structures, the band edges, any change in a larger supercell and any hydrogen-like estimate are taken from the first calculation, so those aren't checked.", "formation_energy_from_the_elements_in_mid_gap": {"VASP_eV": 3.14, "dft_eV": 3.08, "difference_as_percent": -1.9}, "search_by_charge": {"0": "It found no state more than 0.05 eV lower."}}}, "HSE06": {"method": {"name": "HSE06 supercell at one k-point, with the atoms relaxed from where r²SCAN left them after a search in PBEsol, and corrected for its size, with r²SCAN's changes of energy in a larger supercell of 162 atoms", "program": "Our DFT code, after the semilocal runs in VASP 6.6.1, with our own scripts for the search, the relaxations and the size correction", "known_error": "As it's run here, against 9 measured levels of interstitials (all in Si or Ge), this method was 0.13 eV off on average, or 12% of the gap (28% at worst), where guessing mid-gap is 26% off. Any that it didn't find in the gap (2) count as at its edge. That missed our pass mark, since it lacked over a fifth of the levels. It gave no value for 1 more. The tests of the method as it's run here weren't blind: the calculation, and our rules for which values count, were refined after results on those cases had been seen, though nothing was fitted to them."}, "values": {"host_band_gap_eV": 7.82, "stable_charges": [0], "transition_levels": []}}, "DD-RSH-CAM": {"method": {"name": "DD-RSH-CAM supercell at one k-point, with the atoms relaxed from where r²SCAN left them after a search in PBEsol, and corrected for its size, with r²SCAN's changes of energy in a larger supercell of 162 atoms", "program": "Our DFT code, after the semilocal runs in VASP 6.6.1, with our own scripts for the search, the relaxations and the size correction", "known_error": "As it's run here, against 9 measured levels of interstitials (all in Si or Ge), this method was 0.23 eV off on average, or 20% of the gap (54% at worst), and mostly too high, where guessing mid-gap is 26% off. Any that it didn't find in the gap (2) count as at its edge. That missed our pass mark, since it lacked over a fifth of the levels. It gave no value for 1 more. The tests of the method as it's run here weren't blind: the calculation, and our rules for which values count, were refined after results on those cases had been seen, though nothing was fitted to them."}, "values": {"host_band_gap_eV": 10.96, "stable_charges": [0], "transition_levels": []}}}, "agreement": "The functionals r²SCAN, HSE06 and DD-RSH-CAM agree that this defect stays neutral, with no donor or acceptor level. These results aren't independent: the hybrids start from r²SCAN's structures and spins, or from each other's, and try no other charge, and r²SCAN takes HSE06's band edges.", "formation_energy_from_the_elements_in_mid_gap": {"about": "The guest comes from its element at 0 K, and any atom that it replaces returns to its own, so no compound limits their chemical potentials. The Fermi level is in the middle of HSE06's gap, and each method has its own lowest charge there. The elements have r²SCAN's structures and magnetic orders in each method, but for weak moments and moves worth under 0.05 eV, and any change that r²SCAN found in a larger supercell is added in each. Unless it's noted otherwise, the r²SCAN and rev-vdW-DF2 values are VASP's, shifted by our DFT code's difference from it on single points in r²SCAN. The HSE06 value comes from the same code and supercells as its levels, with no dispersion forces. The rev-vdW-DF2 value comes from single points in VASP on r²SCAN's structures and spins, at each charge within 0.5 eV of the lowest in r²SCAN. HSE06's and rev-vdW-DF2's formation energies haven't been checked against measurements.", "r²SCAN": {"program": "VASP, shifted towards our DFT code", "charge": 0, "energy_eV": 3.08}, "HSE06": {"program": "our DFT code", "charge": 0, "energy_eV": 3.33, "by_charge_with_fermi_level_at_valence_band_top_eV": {"0": 3.33}}, "rev-vdW-DF2": {"program": "VASP, shifted towards our DFT code", "charge": 0, "energy_eV": 2.86}, "agreement": {"on_the_sign": "they agree", "spread_eV": 0.47, "spread_as_percent_of_the_mean_size": 15}}, "explaining_quantities": {"about": "These are for the first supercell, and the charges that came out stable, except those whose energy is only an estimate. Each functional relaxes from the last one's structure, and stops once it's predicted to gain under 8 meV more (16 in r²SCAN, after its first step), so distances may be a few hundredths of an Å off its own minimum, or still the last one's. One k-point can split bonds that should be equal, by as much as 6% for a soft centre in a narrow gap, and so a splitting of that size doesn't show a real distortion. A guest's move off its site may be false too. Orbitals are Kohn–Sham ones at the supercell's one k-point, which misses the band edges, and count from that functional's own valence-band top with no correction for the cell's charge, so they aren't transition levels. The nearest atoms needn't all be bonded.", "host_band_edges_on_r²SCAN's_structure_with_the_mean_potentials_aligned": {"r²SCAN": {"valence_band_top_eV": 0.0, "conduction_band_bottom_eV": 6.6}, "HSE06": {"valence_band_top_eV": -0.89, "conduction_band_bottom_eV": 6.9}}, "host_static_permittivity_in_r²SCAN_principal_values": [4.4, 4.4, 4.6], "r²SCAN": {"moments_and_shares": "within VASP's atomic spheres", "by_charge": {"0": {"nearest_atoms_Å": {"O": [2.57, 2.57, 2.66, 2.68, 2.86, 2.87, 2.9, 2.91], "Si": [2.83, 2.85, 3.07, 3.09]}, "largest_move_of_a_host_atom_Å": 0.78, "the_cell's_moment_μB": 0, "highest_filled_orbital": {"eV": 0.08, "percent_on_the_guest": 3}, "lowest_empty_orbital": {"eV": 7.1, "percent_on_the_guest": 1}}}}, "HSE06": {"moments_and_shares": "Hirshfeld's and Voronoi's, in our DFT code", "by_charge": {"0": {"nearest_atoms_Å": {"O": [2.57, 2.58, 2.66, 2.67, 2.86, 2.87, 2.92, 2.92], "Si": [2.83, 2.83, 3.08, 3.09]}, "largest_move_of_a_host_atom_Å": 0.78, "the_cell's_moment_μB": 0, "highest_filled_orbital": {"eV": 0.07, "percent_on_the_guest": 2}, "lowest_empty_orbital": {"eV": 8.32, "percent_on_the_guest": 1}}}}, "DD-RSH-CAM": {"moments_and_shares": "Hirshfeld's and Voronoi's, in our DFT code", "by_charge": {"0": {"nearest_atoms_Å": {"O": [2.57, 2.58, 2.65, 2.66, 2.86, 2.86, 2.89, 2.89], "Si": [2.82, 2.82, 3.09, 3.1]}, "largest_move_of_a_host_atom_Å": 0.79, "the_cell's_moment_μB": 0, "highest_filled_orbital": {"eV": 0.06, "percent_on_the_guest": 3}, "lowest_empty_orbital": {"eV": 11.47, "percent_on_the_guest": 1}}}}}, "structure": {"host": {"relaxed_in": "r²SCAN", "relaxed_by": "our DFT code", "cell": {"a": 4.92, "c": 5.416}, "sites": [["Si", "3a", 0.4689, 0, "2/3"], ["O", "6c", 0.1439, 0.7308, 0.5489]], "starting_structure": "a measured one from the Crystallography Open Database"}, "defect_in_r²SCAN": {"supercell_vectors_Å": [[-4.92, -8.521, 0.0], [-9.839, 0.0, 0.0], [0.0, 0.0, -10.832]], "the_16_nearest_atoms_from_the_guest_by_charge_Å": {"0": [["O", -0.63, -2.49, -0.07], ["O", -0.64, 2.49, 0.08], ["O", 0.7, 1.45, -2.12], ["O", 0.7, -1.45, 2.14], ["Si", 0.59, 2.6, -0.96], ["Si", 0.59, -2.61, 0.98], ["O", -2.35, -0.83, -1.4], ["O", -2.35, 0.83, 1.42], ["O", 2.39, -0.55, -1.55], ["O", 2.39, 0.54, 1.57], ["Si", 1.47, 0.14, -2.69], ["Si", 1.47, -0.15, 2.71], ["Si", -2.03, -2.32, -0.85], ["Si", -2.04, 2.33, 0.87], ["O", 1.95, 2.59, -0.11], ["O", 1.96, -2.6, 0.14]]}}}, "notes": {"on all the methods": ["Charges from +2 to −2 were calculated, in a supercell of 72 atoms whose images lie 9.8 Å apart. There, at one mean-value k-point, away from Γ, VASP relaxed 29 defect structures with PBEsol, and then, with r²SCAN, the best at each charge that the defect held. A relaxation stops, often at its first step in the second functional, once it is predicted to gain under 4 meV more in the first or 8 meV in the second (16 after its first step), and that gain is counted. One that runs out of steps may have up to 50 meV left. The size correction (after Kumagai and Oba) uses a static permittivity of 4.4 to 4.6 by axis. Of the structures in PBEsol, 12 began from random places, at a charge of 0. Where PBEsol left other forms near the best there, the lowest few were relaxed in r²SCAN too. That stage found no clearly lower state that is counted. Since the first supercell's size can decide between close structures, three more of them, at a charge of 0, were relaxed in r²SCAN in a larger one too. No clearly lower state came of that.", "Only its likeliest places and some random ones were calculated, so a lower one may have been missed.", "A guest that takes a host atom's site, and leaves that atom between the others, can count as this defect too, but the search often misses such forms. The values aren't compared with those of the two as separate defects, which may cost less.", "Only the nearest neighbours are listed, so longer bonds may be left out.", "Every value leaves out spin–orbit coupling, which in r²SCAN hardly changes the host's gap.", "The host was relaxed with its symmetry kept. On a coarser k-mesh that both codes took, VASP's gap with the supercell's PAW files differs from our DFT code's in HSE06 by −0.005 eV (−0.1%), and in DD-RSH-CAM by −0.001 eV (+0.0%).", "DD-RSH-CAM's share of exact exchange comes from the electronic permittivity in r²SCAN, and wasn't made self-consistent. Fitted to the screening in the random-phase approximation on r²SCAN's bands, its inverse range is 1.42 Å⁻¹.", "The search can still miss a lower structure. In 91 settled defects of a random sample, twelve further random starting structures at each charge that they held lowered the least energy at some Fermi level by over 0.1 eV in 11, in r²SCAN's first supercell. The median of those falls was 0.4 eV (17% of the gap), and the largest 1.9 eV. Counting unstable charges too, 27 of 424 states fell by over 0.1 eV. This record's values include no such further random structures.", "To scale any error here, 0.1 eV is 1.3% of this crystal's gap in HSE06. The tests and other runs of ours that the methods' notes cite mostly used earlier builds of the programs."], "on r²SCAN": ["Aligned by the mean electrostatic potential, HSE06's valence-band top lies 0.89 eV below r²SCAN's, and its conduction-band bottom 0.30 eV above r²SCAN's, whose gap is 6.60 eV with the supercell's settings. Unless it is said below, a deep level stays put while those edges move, so its depth changes by that edge's shift.", "With r²SCAN, VASP also relaxed the states that are stable or nearly so in a larger supercell, of 162 atoms whose images lie 13.8 Å apart, and corrected them likewise. That changed their energies by +0.29 eV at 0. The results include those changes, while the structures are the first cell's. Any other charge takes the change of the nearest one that was repeated. Counting from the valence-band top, the first cell alone gave no level in the gap. A still larger cell might move the formation energy by up to as much again, either way.", "The defect is neutral at every Fermi level, with no level in the gap.", "At a charge of 0, it has 8 O at 2.57 to 2.91 Å and 4 Si at 2.83 to 3.09 Å, and 2 O atoms have moved 0.8 Å away from it.", "HSE06 often makes so wide a gap too narrow, by a few tenths of an eV or, in the widest, by over 2 eV, so levels may lie further from one edge or both than is given, and one just inside the true gap may be missed. The edges' error also passes into the formation energies of charged states, and of those with a shallow or localised carrier.", "The chemical potentials rest on energies at 0 K in r²SCAN, by our DFT code, of the elements, the host and any competing phases, each relaxed within its symmetry and searched for lower magnetic states in small cells. Those phases were picked from lists of known and predicted crystals by earlier calculations and learned potentials' estimates, so one may have been missed. Unmeasured cells that seem to be only the host with a little of the guest weren't counted."], "on HSE06": ["Our DFT code then relaxed the perfect cell and one of the defect's structures in HSE06, on the same lattice. The perfect cell's atoms moved by up to 0.02 Å, which gained 0.04 eV, and the defect's structures were given the same moves beforehand. The valence-band top and the gap of 7.82 eV are HSE06's by our DFT code for the crystal's own cell, whose atoms were relaxed likewise, but on a k-mesh and with its symmetry kept. That widened the gap by 0.03 eV.", "At each structure's end our DFT code searched for a lower electronic state, with the net spin free. The atoms were held in that search, so it can miss a state that is lower only once they have moved. For the states that count it found none more than 0.03 eV lower.", "With r²SCAN, VASP also relaxed the states that are stable or nearly so in a larger supercell, of 162 atoms whose images lie 13.8 Å apart, and corrected them likewise. That changed their energies by +0.29 eV at 0. HSE06 wasn't run in that cell, and its energies at those charges are given the same changes. Any other charge takes the change of the nearest one that was repeated.", "The defect is neutral at every Fermi level, with no level found in the gap. No positive state was found to be stable in the gap. No negative state was found to be stable in the gap.", "Counting from the valence-band top, the study from r²SCAN's energies, in HSE06's gap of 7.79 eV on r²SCAN's structure, has no level in the gap.", "At a charge of 0, it has 8 O at 2.57 to 2.92 Å and 4 Si at 2.83 to 3.09 Å, and 2 O atoms have moved 0.8 Å away from it.", "The defect's own relaxation in HSE06 gained 0.01 eV at 0.", "HSE06 often makes so wide a gap too narrow, by a few tenths of an eV or, in the widest, by over 2 eV, so levels may lie further from one edge or both than is given, and one just inside the true gap may be missed."], "on DD-RSH-CAM": ["Our DFT code then relaxed the perfect cell and one of the defect's structures in DD-RSH-CAM, on the same lattice. The perfect cell's atoms moved by up to 0.10 Å, which gained 1.10 eV, and the defect's structures were given the same moves beforehand. The valence-band top and the gap of 10.96 eV are DD-RSH-CAM's by our DFT code for the crystal's own cell, whose atoms were relaxed likewise, but on a k-mesh and with its symmetry kept. That widened the gap by 0.13 eV. DD-RSH-CAM's share of exact exchange falls from 100% at short range to 42% at long range, which is the inverse of the crystal's electronic permittivity, and is half way between at 0.3 Å.", "At each structure's end our DFT code searched for a lower electronic state, with the net spin free. The atoms were held in that search, so it can miss a state that is lower only once they have moved. For the states that count it found none more than 0.03 eV lower.", "With r²SCAN, VASP also relaxed the states that are stable or nearly so in a larger supercell, of 162 atoms whose images lie 13.8 Å apart, and corrected them likewise. That changed their energies by +0.29 eV at 0. DD-RSH-CAM wasn't run in that cell, and its energies at those charges are given the same changes. Any other charge takes the change of the nearest one that was repeated.", "The defect is neutral at every Fermi level, with no level found in the gap. No positive state was found to be stable in the gap. No negative state was found to be stable in the gap.", "Counting from the valence-band top, the study from r²SCAN's energies, in HSE06's gap of 7.8 eV, has no level in the gap.", "At a charge of 0, it has 8 O at 2.57 to 2.89 Å and 4 Si at 2.82 to 3.10 Å, and 2 O atoms have moved 0.8 Å away from it.", "The defect's own relaxation in DD-RSH-CAM gained 0.22 eV at 0.", "In our tests on oxides of Zn, Cd or main-group metals, DD-RSH-CAM's gap was usually wider than the measured one, in nine of them by 0.7 eV on average. So this gap may be too wide, and levels may lie nearer one edge or both than is given."]}, "run_times": ["HSE06 single point, with a search for lower states, in our DFT code (72 atoms): 142 s on 8 vCPUs (AMD EPYC).", "HSE06 relaxation, with a search for lower states, in our DFT code (72 atoms): 133 s on 8 vCPUs (AMD EPYC).", "HSE06 band edges of the host in our DFT code (9 atoms): 10 s on 16 vCPUs (AMD EPYC).", "HSE06 relaxation of the host's own cell in our DFT code (9 atoms): 19 s on 8 vCPUs (AMD EPYC).", "HSE06 band edges of the host in our DFT code (9 atoms): 29 s on 8 vCPUs (Intel Xeon).", "HSE06 relaxation, with a search for lower states, in our DFT code (73 atoms): 17 s on one H100.", "DD-RSH-CAM single point, with a search for lower states, in our DFT code (72 atoms): 212 s on 8 vCPUs (AMD EPYC).", "DD-RSH-CAM relaxation, with a search for lower states, in our DFT code (72 atoms): 233 s on 8 vCPUs (AMD EPYC).", "DD-RSH-CAM band edges of the host in our DFT code (9 atoms): 22 s on 16 vCPUs (AMD EPYC).", "DD-RSH-CAM relaxation of the host's own cell in our DFT code (9 atoms): 56 s on 8 vCPUs (AMD EPYC).", "DD-RSH-CAM band edges of the host in our DFT code (9 atoms): 30 s on 8 vCPUs (AMD EPYC).", "DD-RSH-CAM relaxation, with a search for lower states, in our DFT code (73 atoms): 28 s on one H200.", "DD-RSH-CAM relaxation, with a search for lower states, in our DFT code (72 atoms): 23 s on one H100.", "HSE06 single point of a reference in our DFT code (1 atoms): 6 s on 8 vCPUs (AMD EPYC).", "r²SCAN single point, with a search for lower states, in our DFT code, 2 runs (72 to 73 atoms): 26 to 47 s each on 8 vCPUs (AMD EPYC).", "r²SCAN single point of a reference in our DFT code (1 atoms): 6 s on 8 vCPUs (Intel Xeon)."]}